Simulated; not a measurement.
{"formula": "KNd2CuS4", "space_group": "Cmcm", "property": "surface energy and band edges", "of": {"face": "(0 0 1)", "terminations": ["S, with Nd at 0.75 Å beneath it as cut", "KCuS, with S at 1.88 Å beneath it as cut"]}, "method": {"name": "r²SCAN on a slab, with HSE06 for the band edges that are marked so", "program": "our DFT code", "known_error": "In our tests on ten faces, ionisation energies were on average 0.4 eV off in HSE06 and 0.8 in r²SCAN, and up to 1.1 and 1.7 too low (MgO), and seven faces' affinities 0.3 and 0.4 eV off on average, and up to 0.9 and 1.2; the surface energy is untested."}, "notes": ["The band edges are the crystal's own, and leave out the face's states in the gap, which either side may hold.", "The cut breaks 10.6 K–S (3.30 to 3.80 Å), 3.5 Cu–S (2.34 Å) and 3.5 Nd–S (2.78 Å) bonds per nm², besides 7.1 Nd–Cu (3.35 Å) contacts, for the two new faces together.", "The slab's two sides differ, so its energy and stress are their means, and any pair of numbers is in the order of the terminations.", "The band edges leave out the 4f levels of Nd, which may really lie in the gap and set the ionisation energy or the affinity.", "The slab is bare and stoichiometric. A learned potential (PET-OMat) chose its cut and starting positions, from which r²SCAN relaxed it, with its middle held. A reconstruction may have been missed.", "The remaining notes are on the crystal's structure and ground state.", "Nd is calculated as trivalent, with its 4f electrons held in the core, so their moment and levels are left out. Its PAW file is pslibrary's, regenerated with an added f projector that was set by agreement with VASP.", "r²SCAN puts Cu's and Ag's filled d levels too high, so such a compound's gap is typically 0.6 to 1.1 eV too narrow, and can close."], "structure": {"cell": {"a": 4.067, "b": 13.876, "c": 14.003}, "sites": [["K", "4c", 0, 0.1068, 0.25], ["Nd", "8f", 0, 0.3652, 0.0622], ["Cu", "4c", 0, 0.8371, 0.25], ["S", "4a", 0, 0, 0], ["S", "4c", 0, 0.4294, 0.25], ["S", "8f", 0, 0.2634, 0.6159]], "relaxed_in": "r²SCAN", "starting_structure": "a measured one from the Crystallography Open Database", "slab": {"atoms": 32, "thickness_A": 28.0, "surface_cell": {"a": 4.07, "b": 7.23, "gamma": 73.7}}}, "values": {"mean_surface_energy_J_per_m2": 0.51, "ionisation_energy_eV": [5.12, 4.65], "electron_affinity_eV": [4.06, 3.59], "ionisation_energy_hse06_eV": [5.69, 5.31], "electron_affinity_hse06_eV": [3.89, 3.51], "filled_surface_states_above_valence_top_eV": 0.29, "mean_tensile_surface_stress_averaged_over_directions_N_per_m": -0.1, "outer_atoms_move_out_from_slab_middle_A": [{"S": -0.07}, {"K": -0.29, "Cu": -0.28, "S": 0.08}]}, "ground_state": {"method": "r²SCAN", "program": "our DFT code", "energy_above_hull_meV_per_atom": 0, "magnetic_order_without_4f_moments": "none"}, "notes_on_the_results": {"notes": ["Another cut of this face gives 0.54 J/m²."]}, "run_times": {"this_property": ["The learned potential PET-OMat, first guess at the structure, which DFT may not use (16 atoms): 10 s on 4 vCPUs (Intel Xeon).", "The learned potential PET-OMat, screening and relaxations of candidate slabs, 3 runs (at most 128 atoms): from 37 s (1 face) to 9.4 min (13 faces) on 16 vCPUs, summing to 12 min.", "Our DFT code, r²SCAN single point, 14 runs: from 20 s (32 atoms, 63 k-points) to 8.0 min (144 atoms, 6 k-points, cell with vacuum) on 16 vCPUs (Intel Xeon), summing to 25 min.", "Our DFT code, r²SCAN single point, 7 runs: from 37 s (16 atoms, 30 k-points) to 1.8 min (32 atoms, 8 k-points, cell with vacuum) on 4 vCPUs (Intel Xeon), summing to 6.7 min.", "Our DFT code, r²SCAN relaxation in a fixed cell, 10 runs (cell with vacuum): from 32 s (32 atoms, 8 k-points, 5 steps) to 6.0 min (144 atoms, 4 k-points, 7 steps) on 16 vCPUs, summing to 22 min.", "Our DFT code, r²SCAN single point with band energies, 5 runs (cell with vacuum): from 2.4 min (32 atoms, 28 k-points, bands at 32 k-points) to 10 min (144 atoms, 6 k-points, bands at 12 k-points) on 16 vCPUs (Intel Xeon), summing to 26 min.", "Our DFT code, r²SCAN single point with band energies, 2 runs (16 atoms, bands at 1 k-point): 25 s (24 k-points) and 34 s (40 k-points) on 4 vCPUs (Intel Xeon).", "Our DFT code, HSE06 single point, 2 runs: 1.7 min (16 atoms, 40 k-points) and 70 min (64 atoms, 2 k-points, cell with vacuum) on 32 vCPUs (Intel Xeon).", "Our DFT code, HSE06 single point, 3 runs (cell with vacuum): from 4.8 min (16 atoms, 16 k-points) to 48 min (32 atoms, 8 k-points) on 16 vCPUs (Intel Xeon), summing to 63 min.", "Together these used 79 vCPU-hours.", "These runs were for 5 cuts of its faces together."]}}